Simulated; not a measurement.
{"formula": "WB4", "space_group": "P6_3/mmc", "property": "the elastic constants, and the bulk, shear and Young's moduli", "method": {"name": "small strains, starting from the crystal as relaxed in AM05", "program": "VASP 6.6.1", "run_in": "AM05", "as_run": ["VASP strained the relaxed crystal, in AM05."], "in_general": "The cell is strained slightly along each independent direction, its atoms are relaxed, and the elastic constants are read from the stresses, in the ground state's own method and magnetic order. The moduli are Hill's means for a dense polycrystal at 0 K. They say how a perfect crystal gives at first, and nothing of when it yields or breaks. Our DFT code, VASP or ABINIT gives the forces and stresses, and our own scripts fit the constants to them. Outside our DFT code they also relax the atoms, and they correct VASP's stress for its cutoff.", "caveats": ["Two compounds called WB₄ have this group. This is the stoichiometric one, made under high pressure, and a model of the usual one, which is about WB₄.₂, is calculated apart."]}, "notes": ["VASP strained the relaxed crystal, in AM05."], "values": {"bulk_modulus_in_GPa": 311, "shear_modulus_in_GPa": 229, "Young's_modulus_in_GPa": 552}, "structure": {"cell": {"a": 2.93, "c": 10.948}, "sites": [["W", "2c", "1/3", "2/3", 0.25], ["B", "4f", "1/3", "2/3", 0.0455], ["B", "4f", "1/3", "2/3", 0.6116]], "relaxed_in": "AM05", "starting_structure": "a calculated one from the Open Quantum Materials Database"}, "notes_on_the_results": {"notes": ["Elastic constants in GPa (atoms relaxed under strains of about 2%, x along a and y in the plane of a and b): C₁₁ = 581, C₁₂ = 132, C₁₃ = 110, C₃₃ = 1011, C₄₄ = 180.", "A polycrystal, by Hill's mean: bulk modulus 311 GPa, shear modulus 229 GPa, Young's modulus 552 GPa, Poisson's ratio 0.20."]}, "run_times": {"this_calculation": ["The learned potential PET-OMat, finite-difference Hessian to precondition DFT's relaxation, 4 runs (10 atoms): 7 to 9 s each on 4 vCPUs (AMD EPYC), summing to 31 s.", "VASP, AM05 relaxation in a fixed cell for the elastic constants, 4 runs (10 atoms, 2,400 k-points): from 2.0 min (3 steps) to 11 min (4 steps) on 16 vCPUs (AMD EPYC), summing to 25 min.", "Together these used 6.7 vCPU-hours."]}}